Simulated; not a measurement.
{"formula": "Ca2Pd5Zn12", "space_group": "R-3m", "property": "Bader charges", "method": {"name": "r²SCAN, with Bader's analysis of the density", "program": "our DFT code", "known_error": "In our tests on over 100 crystals, our DFT code's and VASP's mean charges of an element differed by 0.01 e in the median, and by about 0.3 e at most, in perchlorates, where our DFT code's match a calculation with all the electrons."}, "notes": ["Sites are numbered by element in the order of the structure's list, and are given only where an element's atoms differ by 0.05 e or more.", "A Bader charge is not an oxidation state: in a salt it's usually smaller, and in an alloy it also counts how the atoms share the space.", "Our own script averages the atoms' charges, and gives any maximum of the density on a bond between two like atoms of a non-metal or metalloid to those atoms.", "Electrons between the atoms, as in an electride, count as an atom's unless the density has a maximum there."], "structure": {"cell": {"a": 9.072, "c": 13.028}, "sites": [["Ca", "6c", 0, 0, 0.3314], ["Pd", "6c", 0, 0, 0.1031], ["Pd", "9d", 0.5, 0, 0.5], ["Zn", "18f", 0.2869, 0, 0], ["Zn", "18h", 0.1651, 0.8349, 0.1801]], "relaxed_in": "r²SCAN", "starting_structure": "a calculated one from the Alexandria database"}, "values": {"mean_charges_e": {"Ca": 1.41, "Pd": -0.6, "Zn": 0.01}, "charges_of_unlike_sites_e": {"Pd1": -0.43, "Pd2": -0.7}, "mean_basin_volumes_Å3": {"Ca": 14.2, "Pd": 17.8, "Zn": 16.0}}, "ground_state": {"method": "r²SCAN", "program": "our DFT code", "energy_above_hull_meV_per_atom": 66, "magnetic_order": "none"}, "run_times": {"this_property": ["Our DFT code, r²SCAN single point with Bader charges (19 atoms, 400 k-points): 44 s on 16 vCPUs (Intel Xeon)."]}}